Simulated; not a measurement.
{"formula": "YNiIn", "space_group": "P-62m", "property": "phonon-limited electrical resistivity", "method": {"name": "Harmonic phonons and their coupling to the electrons by linear response in r²SCAN, without spin–orbit coupling, and then the Boltzmann equation, whose result our own script scales to the converged plasma energy", "program": "dft", "known_error": "In our tests it gave 0.35 to 1.6 times the measured resistivities of 37 compounds, and typically 0.85 times."}, "notes": ["The mesh of phonons stands for a supercell 11 Å wide. The electrons' smearing of 0.4 eV, with which the phonons were calculated, can hide a weak charge-density wave. For the sums over the Fermi surface, the phonons and their coupling were interpolated onto a much denser mesh.", "The resistivity that is given without an axis is the inverse of the conductivity's mean over directions, the mean free path is a mean too, and the plasma energy a root mean square.", "In our tests on 20 superconductors, λ in r²SCAN was typically 1.5 times the value inferred from experiment."], "caution": "Some of these results are doubtful; see the notes after them.", "structure": {"cell": {"a": 7.432, "c": 3.766}, "sites": [["Y", "3f", 0.4113, 0, 0], ["Ni", "1a", 0, 0, 0], ["Ni", "2d", "1/3", "2/3", 0.5], ["In", "3g", 0.7468, 0, 0.5]], "relaxed_in": "r²SCAN", "starting_structure": "a calculated one from the Materials Project"}, "values": {"resistivity_300K_microohm_cm": 47, "resistivity_by_axis_300K_microohm_cm": {"a": 72, "c": 28}, "resistivity_rise_300K_percent_per_K": 0.35, "resistivity_77K_microohm_cm": 8.6, "resistivity_of_8nm_wire_along_best_of_three_axes_300K_microohm_cm": 31, "current_weighted_mean_free_path_300K_nm": 3.8, "drude_lifetime_300K_fs": 7.3, "electronic_thermal_conductivity_by_wiedemann_franz_300K_W_per_m_K": 16, "plasma_energy_eV": 3.8, "plasma_energy_by_axis_eV": {"a": 3.0, "c": 4.9}, "root_mean_square_fermi_speed_1e6_m_per_s": 0.34, "states_of_both_spins_at_fermi_level_per_eV_per_atom": 0.94, "electron_phonon_coupling_lambda": 0.6, "transport_electron_phonon_coupling": 0.58, "phonon_energy_below_which_half_of_the_transport_coupling_lies_meV": 15, "phonon_energy_below_which_half_of_the_resistivity_at_77K_lies_meV": 13}, "ground_state": {"method": "r²SCAN", "program": "dft", "energy_above_hull_meV_per_atom": 3, "magnetic_order": "none"}, "notes_on_the_results": {"notes": ["The density of states is averaged over much less than 0.1 eV, and a mean over that range differs from it.", "In μΩ cm, the resistivity is 1207 times the transport coupling, λ_tr, over the square of the plasma energy in eV, times 0.97 for how fully 300 K excites the phonons, and times 0.97 for the rest: the current favours the states that scatter least, and the bands change within kT of the Fermi level. The rise with temperature and the value at 77 K are by Ziman's formula, which at 77 K lay 10 to 80% above the full Boltzmann equation in our tests.", "The wire is a square one along c, the best of three directions at right angles, whose walls scatter every electron diffusely. Wires in other directions may differ: in our two tests on cubic metals, they gave up to 7% more in NiAl, and about twice as much in ReO₃.", "The mean free path isn't scaled to the converged plasma energy, and its convergence with the mesh for the Fermi surface wasn't checked. With an eighth of the points on the mesh for the Fermi surface, the resistivity comes out 1% higher, and the wire's differs by 2%. The density of states on the mesh for the Fermi surface is 5% below the converged one, so λ is probably about as much too low. The figure that is given for the states at the Fermi level is the converged one, and not the mesh's. The phonons' own mesh wasn't refined. At q = (0, 0, 0.5) and q = (0.5, 0, 0.5) in the reciprocal axes of the cell that is given, where a distortion would double the primitive cell, the phonons are merely interpolated, so an instability there could be missed.", "The Fermi level lies on a narrow peak, where the density of states is 28% above its mean over about 0.2 eV either way. The smeared phonons don't feel that peak, and scattering would wash it out, so λ may be too high. Spin fluctuations are left out, and if they are strong here they would add to the resistivity.", "The remaining notes are on the crystal's structure and ground state.", "Learned potentials relaxed some other structures of this formula and put them higher, and DFT didn't calculate them, so one may still be lower."]}, "run_times": {"this_property": ["r²SCAN single point, 2 runs (9 atoms): 9 s (54 k-points) and 20 s (637 k-points) on 4 vCPUs (AMD EPYC).", "r²SCAN relaxation (9 atoms, 250 k-points, 5 steps): 27 s on 4 vCPUs (AMD EPYC).", "r²SCAN relaxation (9 atoms, 637 k-points, 8 steps): 19 s on 16 vCPUs (AMD EPYC).", "r²SCAN DFPT electron–phonon coupling with its ground state, Boltzmann resistivity and Eliashberg equations (9 atoms, 324 k-points, 12-point q-mesh, 6,144-point fine k- and q-mesh): 13 min on 60 vCPUs (Intel Xeon).", "Together these used 13 vCPU-hours."]}}